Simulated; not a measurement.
{"formula": "PaNF", "space_group": "R-3m", "property": "refractive index and optical absorption", "method": {"name": "r²SCAN by independent particles, moved to HSE06's gap, without excitons, local fields, phonons or spin–orbit coupling", "program": "dft", "known_error": "In our test on PbTe, whose gap spin–orbit coupling nearly closes, this method falsely made it a solar cell of 28% efficiency."}, "notes": ["In a magnet one shift for all transitions is crude, and those within an ion's own shell, which colour many such crystals, are missing. With Pa, spin–orbit coupling could lower the edge by anything from almost nothing to about 1.2 eV, and no value from this spectrum is corrected for that. If p, d or f levels of Pa form a band edge, spin–orbit coupling mixes them, which can brighten a weak or forbidden transition, though not one that parity forbids. r²SCAN misplaces the f levels of Pa, so the transitions from or to them are unreliable.", "Spin–orbit coupling, which is left out, splits a partly filled f shell, and may change the gap and this spectrum markedly.", "The onsets share the error of HSE06's gap. We have no test on such magnets, and in our tests on four magnetic dioxides of actinides HSE06 missed the measured gap by 0.3 eV on average.", "Coordinates of k are in the reciprocal axes of the conventional cell.", "The remaining notes are on the crystal's structure and ground state.", "Few compounds of Pa have been made, so a missing competing phase is likelier than usual.", "A partly filled 5f shell has several states in r²SCAN, and a calculation can end in one that is up to 0.1 eV per atom above the lowest, with another gap and another ranking of the magnetic orders.", "r²SCAN puts the filled 5f levels of protactinium too high and the empty ones too low, so the real gap may be much wider than r²SCAN's, as it was by 1.5 to 2 eV in our tests of three dioxides.", "The ground state's two gaps alone don't show whether spin–orbit coupling has inverted the bands.", "With spin–orbit coupling a gap in r²SCAN is usually too narrow, unless the bands are inverted, so it needn't be nearer the real one than the gap without.", "r²SCAN can choose the wrong magnetic order, or give one to a crystal that really has none."], "caution": "Some of these results are doubtful; see the notes after them.", "structure": {"cell": {"a": 3.889, "c": 19.961}, "sites": [["Pa", "6c", 0, 0, 0.2361], ["N", "6c", 0, 0, 0.123], ["F", "6c", 0, 0, 0.3653]], "relaxed_in": "r²SCAN", "starting_structure": "a calculated one from the Open Quantum Materials Database"}, "values": {"refractive_index_at_long_wavelengths": 4.56, "electronic_permittivity": 20.8, "refractive_index_at_589_nm": 1.37, "refractive_index_at_589_nm_by_polarisation": {"across c": 1.24, "along c": 1.88}, "birefringence_at_long_wavelengths": 1.57, "birefringence_at_589_nm": 0.64, "abbe_number": null, "onset_of_direct_absorption_at_1_per_μm_eV": 0.65, "onset_above_band_gap_eV": 0.0, "onset_of_direct_absorption_at_10_per_μm_eV": 0.66, "direct_absorption_at_589_nm_per_μm": 15, "efficiency_of_an_ideal_solar_cell_0.5_μm_thick_by_direct_absorption_percent": 21.4}, "ground_state": {"method": "r²SCAN", "program": "dft", "energy_above_hull_meV_per_atom": 4, "magnetic_order": "antiferromagnetic"}, "notes_on_the_results": {"notes": ["Spin–orbit coupling takes much of r²SCAN's gap, so this spectrum, which lacks it, may be far from the real one.", "Every transition is moved up by 0.11 eV, which makes the least direct gap 0.65 eV, as in HSE06. That is also its band gap.", "The transition across r²SCAN's least direct gap, at a point near k = (0.14, 0.29, 1.28), is weak: its Kane energy 2|p|²/m is 0.02 eV, as a mean over polarisations (0.03 across c and 0.01 along c). No transition at that point up to 3.0 eV higher has a mean Kane energy of 1 eV. But absorption is strong just above that gap, so the transition across the least direct gap doesn't describe the edge.", "Up to 8 eV, the mean ε₂, smoothed by 0.1 eV, has peaks of 39 at 0.8 eV, 2.4 at 2.5 eV, 5.7 at 4.5 eV and 3.5 at 7.1 eV.", "Light of 589 nm lies above the direct gap, so the index there is the real part of a complex one, which we haven't tested and which can change fast with the wavelength. The mean index rises by 0.0527 from 656 to 486 nm, for an Abbe number of 7.2, which doesn't count, since the crystal absorbs at or near those wavelengths.", "Sunlight (AM1.5G) offers 61.1 mA/cm² above the band gap of 0.65 eV, of which a film 500 nm thick on a mirror, with no reflection at its front, absorbs 61.0. With only the radiative loss of a perfect absorber with that gap, a film's efficiency would be 21.4%.", "Where absorption is strong near so narrow a direct gap, a small error in that gap changes the index greatly, even at long wavelengths. So the index, the permittivity and any birefringence may be far off.", "The remaining notes are on the crystal's structure and ground state.", "The ground state's moments on protactinium are the spins alone, without the orbital moments that spin–orbit coupling brings. The real moments on protactinium, and their order, may be quite different, or they may vanish."]}, "run_times": {"this_property": ["HSE06 single point with band energies, 2 runs (6 atoms, 108 k-points, bands at 6 k-points, spin-polarised): 72 s to 3.3 min each on 16 vCPUs (Intel Xeon).", "PBEsol+U single point, 2 runs (6 atoms, 32 k-points, spin-polarised): 9 s each on 4 vCPUs (Intel Xeon).", "PBEsol+U search for the lowest filling of the orbitals (6 atoms, 32 k-points, spin-polarised, light settings): 20 s on 4 vCPUs (Intel Xeon).", "r²SCAN single point with independent-particle optics, 2 runs (6 atoms, 500 k-points, spin-polarised): 73 s (1 k-point for the optics, 33 empty bands) and 19 min (44 empty bands, k·p interpolation between the k-points) on 4 vCPUs (Intel Xeon).", "Together these used 2.6 vCPU-hours."]}}